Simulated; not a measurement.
{"formula": "WTeSe", "space_group": "P-3m1", "property": "band gap", "method": {"name": "HSE06, without phonons or spin–orbit coupling, but for the values that name the coupling", "program": "dft", "known_error": "In our tests on 27 semiconductors to which it gave under 1 eV, HSE06 missed the measured gap by 0.2 eV on average."}, "notes": ["The change that spin–orbit coupling makes to the gap is from HSE06 made self-consistent with it.", "In our tests on 16 gaps under 4 eV, HSE06 with the coupling was 0.2 eV narrower than measured on average, and it can be 1 eV narrower in an ionic crystal."], "values": {"band_gap_eV": 0.85, "gap_type": "direct", "valence_top_at": "K", "conduction_bottom_at": "K", "least_direct_gap_eV": 0.85, "band_gap_with_spin_orbit_eV": 0.58, "least_direct_gap_with_spin_orbit_eV": 0.58}, "structure": {"cell": {"a": 3.412, "c": 27.419}, "sites": [["W", "2d", "1/3", "2/3", 0.1181], ["W", "2d", "1/3", "2/3", 0.632], ["Te", "2d", "1/3", "2/3", 0.3005], ["Te", "2d", "1/3", "2/3", 0.4355], ["Se", "2d", "1/3", "2/3", 0.8225], ["Se", "2d", "1/3", "2/3", 0.9412]], "relaxed_in": "r²SCAN+rVV10", "starting_structure": "a calculated one from the Alexandria database"}, "ground_state": {"method": "r²SCAN+rVV10", "program": "dft", "energy_above_hull_meV_per_atom": 50, "band_gap_eV": 0.58, "band_gap_with_spin_orbit_eV": 0.39, "magnetic_order": "none"}, "notes_on_the_results": {"notes": ["The coupling changes the ground state's gap by at most a third, and on average narrows its direct gaps by under a third of the least one, so the bands are taken not to be inverted by it.", "The remaining notes are on the crystal's structure and ground state.", "Another structure of this formula, one from Alexandria in space group C2/m, lies 34 meV per atom below the crystal."]}, "run_times": {"this_property": ["HSE06 single point with band energies, 2 runs (12 atoms): 39 s (49 k-points, bands at 6 k-points) and 45 s (64 k-points, bands at 5 k-points) on 16 vCPUs (AMD EPYC).", "HSE06 single point, 2 runs (12 atoms): 20 s (49 k-points) and 24 s (64 k-points) on 16 vCPUs (AMD EPYC).", "HSE06+SOC single point with band energies (12 atoms, 49 k-points, bands at 1 k-point): 1.7 min on 32 vCPUs (AMD EPYC).", "Together these used 89 vCPU-minutes."]}}